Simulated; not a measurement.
{"formula": "BaDyFe4O7", "space_group": "P2_1", "property": "effective masses", "method": {"name": "r²SCAN+U without spin–orbit coupling or phonons, as the bare bands' conductivity masses, averaged over each edge's carriers at 300 K", "program": "Our DFT code and BoltzTraP2 26.3.1"}, "notes": ["A carrier's mass is the harmonic mean over directions.", "The distance to the next band is the least at one k-point, among the states within 0.1 eV of the edge.", "A density-of-states mass is that of one band with both spins which would hold as many carriers.", "Real 4f levels, which are left out, can lie within the gap, and then take the place of a band edge.", "The moments are held in their order, which a real crystal may have lost at 300 K. Another order, even of nearly the same energy, can halve or double a heavy mass.", "Values are capped at 50 mₑ. A heavier mass is only rough, and the interpolation's noise can make it far too light.", "These masses can depend strongly on the U, and with the same U two codes differed by a quarter in one of our tests. Real carriers in such a crystal may hop as small polarons, which are left out.", "Coordinates of k are in the reciprocal axes of the conventional cell.", "The remaining notes are on the crystal's structure and ground state.", "Dy is calculated as trivalent, with its 4f electrons held in the core, so their moment and levels are left out. Its PAW file is pslibrary's, regenerated with an added f projector that was set by agreement with VASP.", "In our tests on oxides, the gap in r²SCAN with a U missed measured ones by 0.5 eV on average, and was about as often too wide as too narrow.", "r²SCAN+U can choose the wrong magnetic order, or give one to a crystal that really has none.", "With a U, an order of the d orbitals can distort a crystal far more than it really does."], "caution": "Some of these results are doubtful; see the notes after them.", "values": {"electron_mass_mₑ": 20, "electron_masses_by_direction_mₑ": {"along b": 9.8, "at 14° from [10−1]": 38, "at 14° from [101]": "over 50"}, "electron_density_of_states_mass_mₑ": 13, "effective_density_of_conduction_states_at_300_K_per_cm3": 1.1e+21, "conduction_bottom_at": "zone-boundary point k = (0.5, 0, −0.5)", "distance_to_the_next_conduction_band_of_its_spin_eV": 0.0, "distance_to_the_conduction_bottom_of_the_other_spin_eV": 0.17, "hole_mass_mₑ": 32, "hole_masses_by_direction_mₑ": {"along b": 17, "at 10° from a": 39, "at 10° from the normal to the ab plane": "over 50"}, "hole_density_of_states_mass_mₑ": 14, "effective_density_of_valence_states_at_300_K_per_cm3": 1.4e+21, "valence_top_at": "near k = (0.45, 0, 0.31)", "distance_to_the_next_valence_band_of_its_spin_eV": 0.0, "distance_to_the_valence_top_of_the_other_spin_eV": 0.08}, "structure": {"cell": {"a": 6.264, "b": 9.175, "c": 6.289, "beta": 91}, "sites": [["Ba", "2a", 0.2308, 0, 0.2655], ["Dy", "2a", 0.2462, 0.2522, 0.7522], ["Fe", "2a", 0.0087, 0.8739, 0.7678], ["Fe", "2a", 0.2433, 0.6263, 0.4942], ["Fe", "2a", 0.2836, 0.6301, 0.9731], ["Fe", "2a", 0.4971, 0.8701, 0.7299], ["O", "2a", 0.0291, 0.2421, 0.4581], ["O", "2a", 0.0481, 0.7786, 0.0343], ["O", "2a", 0.2192, 0.4959, 0.74], ["O", "2a", 0.2379, 0.495, 0.2322], ["O", "2a", 0.2441, 0.0001, 0.7195], ["O", "2a", 0.438, 0.2194, 0.0567], ["O", "2a", 0.457, 0.7763, 0.4368]], "relaxed_in": "r²SCAN+U (U = 2.5 eV on Fe)", "starting_structure": "a calculated one from the Materials Project"}, "ground_state": {"method": "r²SCAN+U", "program": "our DFT code", "energy_above_hull_meV_per_atom": 45, "magnetic_order_without_4f_moments": "ferrimagnetic"}, "notes_on_the_results": {"notes": ["Electrons, whose edge lies at the zone-boundary point k = (0.5, 0, −0.5): 9.81 mₑ along b, 38.4 at 14° from [10−1] and 51 at 14° from [101], with a harmonic mean of 20.3. Their density-of-states mass, that of one band with both spins which would hold as many carriers as all their valleys do, is 12.5 mₑ. At the edge's own wavevector, the next band of its spin lies 0.04 eV higher. Among the states within 0.1 eV of the edge, that vertical distance falls to zero. The other spin's edge lies about 0.17 eV higher.", "Holes, whose edge lies at a point near k = (0.45, 0, 0.31): 17.2 mₑ along b, 39.3 at 10° from a and 95 at 10° from the normal to the ab plane, with a harmonic mean of 31.9. Their density-of-states mass, that of one band with both spins which would hold as many carriers as all their valleys do, is 14.3 mₑ. At the edge's own wavevector, the next band of its spin lies 0.09 eV lower. Among the states within 0.1 eV of the edge, that vertical distance falls to zero. The other spin's edge lies about 0.08 eV lower.", "HSE06 puts the conduction bottom at zone-boundary point k = (0.5, 0, 0), so the electrons' masses may differ from these.", "The remaining notes are on the crystal's structure and ground state.", "The crystal's relaxation began in space group F-43m with 13 atoms in the primitive cell, and didn't keep that symmetry.", "The lowest calculated mixture of competing phases rests on the fitted energy of Fe, with which that metal's compounds are usually off by 0.1 eV for each of its atoms, and seldom by over 0.3. Alloys and other metal-rich compounds of Fe are left out in r²SCAN+U, and one of them might lower the mixture."], "on_the_method": {"known_error": "We have no test on magnets or on bands as narrow as its electrons' and holes', whose masses depend strongly on the functional and the U, and whose real carriers often hop as small polarons."}}, "run_times": {"this_property": ["Our DFT code, r²SCAN+U single point with band energies, 6 runs (26 atoms, 96 k-points, spin-polarised): from 49 s (bands at 1 k-point) to 4.5 min (bands at 320 k-points) on 16 vCPUs (AMD EPYC), summing to 15 min.", "BoltzTraP2, band interpolation and Boltzmann transport (26 atoms, 17 bands, 385 irreducible k-points): 10 s on 4 vCPUs (AMD EPYC).", "Together these used 4.1 vCPU-hours."]}}